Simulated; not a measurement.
{"formula": "BiCd2O2(AsO4)", "space_group": "Cmc2_1", "property": "surface energy and band edges", "of": {"face": "(1 3 0)", "termination": "CdO, with O at 0.22 Å beneath it as cut"}, "method": {"name": "r²SCAN on a slab, with HSE06 for the band edges that are marked so", "program": "dft", "known_error": "In our tests on ten faces, ionisation energies were on average 0.4 eV off in HSE06 and 0.8 in r²SCAN, and up to 1.1 and 1.7 too low (MgO), and seven faces' affinities 0.3 and 0.4 eV off on average, and up to 0.9 and 1.2; the surface energy is untested."}, "notes": ["The band edges are the crystal's own, and leave out the face's states in the gap.", "The slab is bare and stoichiometric. A learned potential (PET-OMat) chose its cut and starting positions, from which r²SCAN relaxed it, with its middle held. A reconstruction may have been missed."], "structure": {"cell": {"a": 8.658, "b": 11.981, "c": 5.462}, "sites": [["Bi", "4a", 0, 0.0943, 0], ["Cd", "8b", 0.1961, 0.3961, 0.0049], ["As", "4a", 0, 0.3172, 0.5444], ["O", "4a", 0, 0.3212, 0.2327], ["O", "4a", 0, 0.444, 0.6856], ["O", "8b", 0.1544, 0.0021, 0.2596], ["O", "8b", 0.1609, 0.2537, 0.6526]], "relaxed_in": "r²SCAN", "starting_structure": "a calculated one from the Materials Project", "slab": {"atoms": 100, "thickness_A": 18.1, "surface_cell": {"a": 5.46, "b": 14.3, "gamma": 90.0}}}, "values": {"surface_energy_J_per_m2": 0.55, "ionisation_energy_eV": 6.3, "electron_affinity_eV": 3.47, "ionisation_energy_hse06_eV": 6.82, "electron_affinity_hse06_eV": 3.13, "gap_at_face_eV": 2.32, "filled_surface_states_above_valence_top_eV": 0.52, "tensile_surface_stress_averaged_over_directions_N_per_m": -0.1, "outer_atoms_move_out_from_slab_middle_A": {"Cd": -0.44, "O": -0.19}}, "ground_state": {"method": "r²SCAN", "program": "dft", "energy_above_hull_meV_per_atom": 0, "magnetic_order": "none"}, "notes_on_the_results": {"notes": ["The cut breaks 7.7 Cd–O (2.23 to 2.33 Å) bonds per nm², besides 7.7 Bi–O (3.00 to 3.03 Å) and 5.1 Cd–O (2.74 Å) contacts, for the two new faces together.", "The values leave out spin–orbit coupling, which takes the crystal's gap from 2.83 to 2.86 eV, and can move both band edges.", "The remaining notes are on the crystal's structure and ground state.", "Without spin–orbit coupling, a wide gap in r²SCAN of an oxide of Bi is typically within about 10% of the measured edge of absorption."]}, "run_times": {"this_property": ["The learned potential PET-OMat, first guess at the structure, which DFT may not use (20 atoms): 15 s on 4 vCPUs (Intel Xeon).", "The learned potential PET-OMat, screening and relaxations of candidate slabs, 3 runs (at most 128 atoms): from 1.7 min (1 face) to 11 min (13 faces) on 16 vCPUs, summing to 16 min.", "r²SCAN relaxation in a fixed cell, 5 runs (cell with vacuum): from 20 s (60 atoms, 6 k-points, 7 steps) to 68 s (100 atoms, 6 k-points, 8 steps) on 16 vCPUs, summing to 3.4 min.", "r²SCAN single point, 4 runs (cell with vacuum): from 15 s (40 atoms, 12 k-points) to 52 s (100 atoms, 8 k-points) on 16 vCPUs, summing to 1.9 min.", "r²SCAN single point, 6 runs: from 25 s (20 atoms, 48 k-points) to 82 s (40 atoms, 12 k-points, cell with vacuum) on 4 vCPUs (Intel Xeon), summing to 4.7 min.", "r²SCAN single point with band energies, 2 runs (cell with vacuum): 41 s (60 atoms, 12 k-points, bands at 22 k-points) and 3.2 min (100 atoms, 8 k-points, bands at 18 k-points) on 16 vCPUs (AMD EPYC).", "r²SCAN single point with band energies, 2 runs (20 atoms, bands at 1 k-point): 17 s (36 k-points) and 18 s (45 k-points) on 4 vCPUs (Intel Xeon).", "HSE06 single point with band energies (20 atoms, 45 k-points, bands at 1 k-point): 23 s on 16 vCPUs (AMD EPYC).", "HSE06 single point, 2 runs (cell with vacuum): 80 s (60 atoms, 3 k-points) and 85 s (40 atoms, 6 k-points) on 16 vCPUs (AMD EPYC).", "Together these used 7.8 vCPU-hours.", "These runs were for 3 cuts of its faces together."]}}